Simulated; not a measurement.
{"guest": "Al", "face": "ZrSi₂(021)", "about": "Al in place of Zr, from the face inwards. That bears on whether it gathers at the face of a growing film of ZrSi2, or is buried in it. The face was cut from the crystal with a = 3.70, b = 14.79, c = 3.67 Å, with Si outermost.", "method": "Plane-wave PAW DFT in VASP 6.6.1, with its usual datasets at 450 eV. rev-vdW-DF2 made the structures, from the proposals of the learned potential PET-MAD. RPBE, BEEF-vdW and r²SCAN+rVV10 are single points on those, with all lengths scaled to each one's own lattice. The face is an ideal one, in a small cell with no other defect, and energies are electronic unless they say otherwise. The slab is Zr16Si32, 12.2 Å thick with its lowest 16 atoms held, in a cell of 0.61 nm² by 25.7 Å. Its k-mesh is 3×3 for structures and 4×5 shifted for energies, which are extrapolated from a Gaussian smearing of 0.2 eV, and have a dipole correction. The slab's runs have no spin, and each state was tested for a magnet from one start in rev-vdW-DF2. Against rev-vdW-DF2's, lengths are +0.7% in RPBE, +0.0% in BEEF-vdW, -0.2% in r²SCAN+rVV10. The guest is counted from solid Al, and the atom that it replaces from solid Zr, which needn't be in equilibrium with this compound.", "search": "One Zr atom was replaced in each of 3 of its planes. At each site, PET-MAD relaxed 32 starts up to 1.5 Å off the site, and DFT the lowest one or two that stayed within 2.4 Å of it and left the other atoms on theirs. Any structure in which whole planes of the film had slid was set aside, even if lower, since these values are for the unfaulted film. The guest may be lower between the atoms, on top of the face, or where a neighbour has filled the site, none of which is sought here, and nor is any barrier.", "known_errors": ["Our check against measurements, mostly quoted ones, had only lone atoms in pure metals, with no halogen and only two on a lattice site. It added the interstitials' zero-point energies. For the deepest H's energy against the enthalpy of solution in the bulk, in 14 cases (H), rev-vdW-DF2 was off by a mean 0.11 eV (24% of their mean size), and by 21% in the changes between them, which met our mark. The first figure is 42% in RPBE, 52% in BEEF-vdW and 23% in r²SCAN+rVV10. For the face's state against the deepest, beside the enthalpy of segregation, in 15 cases (C, S, Si and H), rev-vdW-DF2 was off by a mean 0.29 eV (23% of their mean size), and by 56% in the changes between them, which missed our mark. The first figure is 25% in RPBE, 25% in BEEF-vdW and 30% in r²SCAN+rVV10. Those on a lattice site were off by 0.70 eV (50%) and 0.75 eV (79%), against measurements that we had marked beforehand as weak.", "In random samples, the differences between a case's states and tops moved by a mean 0.01 eV (1% of their mean size) and at most 0.10 eV, in 174 cases, with two more k-points each way in rev-vdW-DF2. Lone atoms' formation energies then moved by a mean 0.01 eV (1% of their mean size) and at most 0.14 eV, in 171 cases. The Bader charges' grid wasn't tested.", "Our DFT code, a second code with its own datasets, differed on the energies between states and tops by a mean 0.02 eV (1% of their mean size) and at most 0.14 eV, in 122 cases, and in r²SCAN+rVV10 by a mean 0.02 eV (1% of their mean size) and at most 0.15 eV, in 122 cases. It didn't repeat the formation energies.", "On lattice sites, a larger slab moved those differences in rev-vdW-DF2 by a mean 0.11 eV (13% of their mean size) and at most 0.53 eV, in 18 cases, and the formation energies by a mean 0.09 eV (5% of their mean size) and at most 0.59 eV, in 20 cases.", "Between the atoms, a larger slab moved those differences in rev-vdW-DF2 by a mean 0.08 eV (4% of their mean size) and at most 0.37 eV, in 9 cases, and the formation energies by a mean 0.05 eV (4% of their mean size) and at most 0.20 eV, in 9 cases.", "With three times the starts, on the same potential, 1 of 119 states and 1 of 15 tops were new or over 0.05 eV lower."], "sites": [{"site_under_the_outermost_atoms_Å": 1.1, "the_guest_lies": "in the site", "formation_energy_eV": {"rev-vdW-DF2": 2.64, "RPBE": 2.64, "BEEF-vdW": 2.68, "r²SCAN+rVV10": 2.96, "range": "0.32 eV, 12% of their mean size", "signs": "agree"}, "energy_over_that_at_4.6_Å_eV": {"rev-vdW-DF2": -1.17, "RPBE": -1.07, "BEEF-vdW": -1.14, "r²SCAN+rVV10": -1.16, "range": "0.10 eV, 9% of their mean size", "signs": "agree"}, "in_rev-vdW-DF2": {"move_off_the_site_Å": 0.39, "height_over_the_clean_face's_outermost_atoms_Å": -0.77, "nearest_neighbours_Å": {"Si": [2.49, 2.65, 2.67, 2.84, 2.84, 2.9, 2.93, 2.98]}, "bader_charge_e": 1.48, "largest_move_of_a_film_atom_Å": 0.19, "it_and_its_neighbours_Å": "Al 0.00 0.00 -0.77; Si -2.40 -0.54 -0.42; Si 2.22 -1.22 0.01; Si 1.48 2.08 0.00; Si -1.34 -2.20 -1.97; Si -2.13 1.44 -1.97; Si 2.06 -1.34 -2.32; Si 1.30 2.12 -2.32; Si -0.85 -0.16 -3.62"}}, {"site_under_the_outermost_atoms_Å": 4.3, "the_guest_lies": "in the site", "formation_energy_eV": {"rev-vdW-DF2": 3.92, "RPBE": 3.81, "BEEF-vdW": 3.92, "r²SCAN+rVV10": 4.21, "range": "0.40 eV, 10% of their mean size", "signs": "agree"}, "energy_over_that_at_4.6_Å_eV": {"rev-vdW-DF2": 0.1, "RPBE": 0.1, "BEEF-vdW": 0.1, "r²SCAN+rVV10": 0.1, "range": "0.00 eV, of values near zero", "signs": "agree"}, "in_rev-vdW-DF2": {"move_off_the_site_Å": 0.35, "height_over_the_clean_face's_outermost_atoms_Å": -4.29, "nearest_neighbours_Å": {"Si": [2.57, 2.66, 2.66, 2.67, 2.68, 2.76, 2.86, 2.86]}, "bader_charge_e": 1.59, "largest_move_of_a_film_atom_Å": 0.09, "it_and_its_neighbours_Å": "Al 0.00 0.00 -4.29; Si -2.42 -0.55 -3.63; Si 0.72 -1.70 -2.38; Si -0.05 1.85 -2.38; Si -1.97 1.48 -5.30; Si -1.15 -2.19 -5.31; Si -0.73 -0.17 -6.94; Si 1.41 2.14 -5.55; Si 2.18 -1.34 -5.57"}}, {"site_under_the_outermost_atoms_Å": 4.6, "the_guest_lies": "in the site", "formation_energy_eV": {"rev-vdW-DF2": 3.82, "RPBE": 3.72, "BEEF-vdW": 3.83, "r²SCAN+rVV10": 4.12, "range": "0.40 eV, 10% of their mean size", "signs": "agree"}, "in_rev-vdW-DF2": {"move_off_the_site_Å": 0.29, "height_over_the_clean_face's_outermost_atoms_Å": -4.51, "nearest_neighbours_Å": {"Si": [2.61, 2.64, 2.65, 2.76, 2.76, 2.76, 2.77, 2.8, 3.15, 3.16]}, "bader_charge_e": 1.53, "largest_move_of_a_film_atom_Å": 0.11, "it_and_its_neighbours_Å": "Al 0.00 0.00 -4.51; Si 2.42 0.54 -5.32; Si 1.21 2.20 -3.67; Si 2.03 -1.48 -3.68; Si -0.55 1.73 -6.59; Si -2.05 1.38 -3.27; Si 0.24 -1.81 -6.59; Si -1.26 -2.13 -3.27; Si 0.74 0.16 -1.82; Si -2.67 1.26 -5.60; Si -1.88 -2.30 -5.60"}}], "doubts": ["Some of these results are doubtful; see the notes after them."], "notes_on_the_results": {"doubts": ["The state at 4.6 Å isn't the lowest that was found. A structure with one of the film's atoms moved by over 1.5 Å lies 0.14 eV lower, in rev-vdW-DF2 on the structures' mesh, and such structures weren't sought for themselves."]}, "run_times": ["rev-vdW-DF2 single points on a crystal at several volumes in VASP, 3 runs (1 to 6 atoms): 289 to 877 s each on 16 vCPUs (AMD EPYC, Intel Xeon).", "RPBE single points on a crystal at several volumes in VASP, 3 runs (1 to 6 atoms): 19 to 248 s each on 16 vCPUs (AMD EPYC, Intel Xeon).", "BEEF-vdW single points on a crystal at several volumes in VASP, 3 runs (1 to 6 atoms): 347 to 932 s each on 16 vCPUs (AMD EPYC, Intel Xeon).", "r²SCAN+rVV10 single points on a crystal at several volumes in VASP, 3 runs (1 to 6 atoms): 100 to 2,069 s each on 16 vCPUs (AMD EPYC).", "a search with the learned potential PET-MAD, 4 runs (48 atoms): 36 to 78 s each on 16 vCPUs (AMD EPYC, Intel Xeon).", "rev-vdW-DF2 relaxation of a slab in VASP, with the learned potential PET-MAD choosing the steps, 6 runs (48 atoms): 374 to 1,075 s each on 16 vCPUs (AMD EPYC, Intel Xeon).", "rev-vdW-DF2 single point on a slab in VASP, with Bader's charges by critic2, 4 runs (48 atoms): 308 to 431 s each on 16 vCPUs (AMD EPYC, Intel Xeon).", "RPBE, BEEF-vdW and r²SCAN+rVV10 single points on a slab in VASP, 4 runs (48 atoms): 1,336 to 1,970 s each on 16 vCPUs (AMD EPYC, Intel Xeon).", "rev-vdW-DF2 test for spin in VASP, 4 runs (48 atoms): 855 to 3,434 s each on 16 vCPUs (AMD EPYC)."]}